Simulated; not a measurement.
{"formula": "Ag2CuFeF7", "space_group": "C2/c", "property": "Bader charges", "method": {"name": "r²SCAN+U (U = 3 eV on Cu and 2.5 eV on Fe), with Bader's analysis of the density", "program": "our DFT code", "known_error": "In our tests on over 100 crystals, our DFT code's and VASP's mean charges of an element differed by 0.01 e in the median, and by about 0.3 e at most, in perchlorates, where our DFT code's match a calculation with all the electrons."}, "notes": ["A Bader charge is not an oxidation state: in a salt it's usually smaller, and in an alloy it also counts how the atoms share the space.", "Our own script averages the atoms' charges, and gives any maximum of the density on a bond between two like atoms of a non-metal or metalloid to those atoms.", "The remaining notes are on the crystal's structure and ground state.", "In our tests on five chlorides and bromides, the gap in r²SCAN with a U was up to 1.5 eV too narrow. We have tested no fluoride, whose gap may be several eV too narrow.", "r²SCAN+U can choose the wrong magnetic order, or give one to a crystal that really has none.", "Where Cu is beyond divalent, the gap and the moments can be false: r²SCAN with a U gave both to LaCuO₃, whose films are paramagnetic metals (Wang et al., arXiv:2504.07369, 2025).", "With a U, an order of the d orbitals can distort a crystal far more than it really does."], "structure": {"cell": {"a": 12.622, "b": 7.488, "c": 7.543, "beta": 124.56}, "sites": [["Ag", "4a", 0, 0, 0], ["Ag", "4c", 0.25, 0.25, 0], ["Cu", "4d", 0.25, 0.25, 0.5], ["Fe", "4b", 0, 0.5, 0], ["F", "4e", 0, 0.5705, 0.25], ["F", "8f", 0.1167, 0.3083, 0.1528], ["F", "8f", 0.1411, 0.3363, 0.5957], ["F", "8f", 0.1577, 0.0316, 0.4231]], "relaxed_in": "r²SCAN+U (U = 3 eV on Cu and 2.5 eV on Fe)", "starting_structure": "a guess, made by putting other elements into another crystal's structure, and relaxing or resizing it with learned potentials"}, "values": {"mean_charges_e": {"Ag": 0.82, "Cu": 1.45, "Fe": 2.14, "F": -0.75}, "mean_basin_volumes_Å3": {"Ag": 19.6, "Cu": 9.0, "Fe": 7.1, "F": 13.1}}, "ground_state": {"method": "r²SCAN+U", "program": "our DFT code", "energy_above_hull_meV_per_atom": 7, "magnetic_order": "antiferromagnetic"}, "notes_on_the_results": {"notes": ["The remaining notes are on the crystal's structure and ground state.", "The crystal's relaxation began in space group Imma with 22 atoms in the primitive cell, and didn't keep that symmetry."]}, "run_times": {"this_property": ["Our DFT code, r²SCAN+U single point with Bader charges (22 atoms, 5×5×5 k-mesh, spin-polarised): 62 s on 16 vCPUs (AMD EPYC)."]}}